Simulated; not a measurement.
{"formula": "Cu4GaSn", "space_group": "Cmcm", "property": "optical response and colour of a metal", "method": {"name": "r²SCAN", "program": "dft", "known_error": "In our tests on 21 metals, its reflectance near 633 nm missed the measured one by 4 percentage points in the median, but by 19 to 28 in copper, TiN and AuAl₂, and in an earlier test by 38 in VN."}, "notes": ["The spectrum is that of independent particles, without local fields or spin–orbit coupling. The free electrons' damping isn't calculated, but taken as 0.1 eV. The transitions between bands are smeared by 0.1 eV, and their lifetimes, which would smooth peaks and dips, are left out.", "A reflectance is a flat surface's at normal incidence, and the colour is that of its mirror reflection in daylight. They and ε are means over polarisations. The film is free-standing and has that mean ε, and the sunlight is AM1.5G. The sphere is far smaller than the wavelength, and a value for a range is a mean over photon energy.", "r²SCAN puts the filled d bands of Cu too high, so any transitions from them begin too low, in a true metal by some tenths of an eV.", "The lowest plasmon is taken as the first energy at which ε₁ rises through zero with an ε₂ under 2, or under 5 if that zero is sharp. The strongest peak of energy loss can lie far higher. Over 8 eV ε₁ often grazes zero, so the plasmon can be many eV wide, and another zero could have counted. Its energy hasn't been tested against measurement.", "The remaining notes are on the crystal's structure and ground state.", "r²SCAN puts grey tin, the reference for Sn, about 0.1 eV per atom too far below white tin, the metal (against the real difference in Mehl et al., arXiv:2010.07168). So a metal's formation energy can be about 0.1 eV too high for each Sn atom, as our fit to measured intermetallics also finds, with a wide scatter. That changes its energy above the hull only where elemental Sn is a competing phase."], "values": {"unscreened_plasma_energy_of_free_electrons_eV": 6.58, "least_unscreened_plasma_energy_over_polarisations_eV": 5.44, "polarisation_of_plasmon_and_onset": "along a", "lowest_plasmon_eV": 14.56, "interband_onset_eV": null, "reflectance_percent": {"450 nm": 66, "550 nm": 68, "633 nm": 73, "650 nm": 74}, "permittivity_at_633_nm": {"ε1": -16, "ε2": 16}, "interband_ε2": {"0.5 eV": 108, "0.75 eV": 72, "1 eV": 50, "1.25 eV": 34, "1.5 eV": 25, "2 eV": 15, "3 eV": 9.1, "5 eV": 7.4}, "plasmonic_quality_−ε1/ε2_at_633_nm": 0.96, "colour_CIELAB": {"L*": 86, "a*": 1, "b*": 2, "C*": 2}, "sunlight_absorbed_by_an_opaque_piece_percent": 24, "daylight_through_a_10_nm_film_percent": 23, "width_of_hyperbolic_range_eV": 0.0, "absorption_of_a_small_sphere_in_water_um2_per_um3": {"400 to 700 nm": 16, "700 to 1350 nm": 2.5}, "mean_interband_ε2_from_800_to_2500_nm": 53}, "structure": {"cell": {"a": 3.784, "b": 17.698, "c": 5.1}, "sites": [["Cu", "4a", 0, 0, 0], ["Cu", "4c", 0, 0.4263, 0.25], ["Cu", "8f", 0, 0.1414, 0.4996], ["Ga", "4c", 0, 0.5723, 0.25], ["Sn", "4c", 0, 0.2731, 0.25]], "relaxed_in": "r²SCAN", "starting_structure": "a calculated one from the Alexandria database"}, "ground_state": {"method": "r²SCAN", "program": "dft", "energy_above_hull_meV_per_atom": 27, "magnetic_order": "none"}, "notes_on_the_results": {"notes": ["The free electrons' plasma energy is 6.58 eV (7.3 along a, 5.4 along b and 6.9 along c). The plasmon is given for light polarised along a, where the crystal conducts best. With the transitions between bands, the lowest plasmon lies at 14.56 eV, where that polarisation's ε₁ rises through zero and ε₂, with the free electrons' part, is 0.88.", "For light polarised along a, the ε₂ of the transitions between bands is already over 1 at 0.3 eV, the lowest energy that is looked at, so no onset is given. A clear window, in which it stays under 1 just above the plasmon, is looked for only where the plasmon lies under 5 eV.", "At 633 nm, depending on the polarisation, it reflects 76% along a, 72% along b and 72% along c, a contrast of 4 points.", "The absorption of a small sphere of it in water has no strong, clear peak between 0.5 and 5 eV, but rises to 72 μm² per μm³ by 5 eV. The sphere's plasmon needs ε₁ near −3.5 and a small ε₂."]}, "run_times": {"this_property": ["r²SCAN single point with independent-particle optics (12 atoms, 336 k-points, 168-point k-mesh for the optics, 159 bands, k·p interpolation between the k-points): 2.4 min on 4 vCPUs (AMD EPYC)."]}}